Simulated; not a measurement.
{"formula": "WMoTe2Se2", "space_group": "P-6m2", "property": "band gap", "method": {"name": "HSE06, without phonons or spin–orbit coupling, but for the values that name the coupling", "program": "dft", "known_error": "In our tests on 150 semiconductors to which it gave 1 to 4 eV, HSE06 missed the measured gap by 0.3 eV on average, and was up to about 1 eV too narrow in ionic ones."}, "notes": ["The change that spin–orbit coupling makes to the gap is from HSE06 made self-consistent with it.", "In our tests on 16 gaps under 4 eV, HSE06 with the coupling was 0.2 eV narrower than measured on average, and it can be 1 eV narrower in an ionic crystal."], "values": {"band_gap_eV": 1.06, "gap_type": "direct", "valence_top_at": "K", "conduction_bottom_at": "K", "least_direct_gap_eV": 1.06, "band_gap_with_spin_orbit_eV": 0.87, "least_direct_gap_with_spin_orbit_eV": 0.87}, "structure": {"cell": {"a": 3.412, "c": 13.708}, "sites": [["W", "1a", 0, 0, 0], ["Mo", "1d", "1/3", "2/3", 0.5], ["Te", "2g", 0, 0, 0.3655], ["Se", "2h", "1/3", "2/3", 0.1187]], "relaxed_in": "r²SCAN+rVV10", "starting_structure": "a calculated one from the Alexandria database"}, "ground_state": {"method": "r²SCAN+rVV10", "program": "dft", "energy_above_hull_meV_per_atom": 35, "band_gap_eV": 0.77, "band_gap_with_spin_orbit_eV": 0.64, "magnetic_order": "none"}, "run_times": {"this_property": ["HSE06 single point with band energies, 2 runs (6 atoms): 15 s (50 k-points, bands at 1 k-point) and 33 s (128 k-points, bands at 4 k-points) on 16 vCPUs (AMD EPYC).", "HSE06 single point (6 atoms, 128 k-points): 28 s on 16 vCPUs (AMD EPYC).", "HSE06+SOC single point with band energies (6 atoms, 50 k-points, bands at 1 k-point): 71 s on 16 vCPUs (AMD EPYC).", "Together these used 39 vCPU-minutes."]}}